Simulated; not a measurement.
{"formula": "(C4H8N10)Cl2·2H2O", "space_group": "P-1", "property": "relaxed structure and formation energy", "method": {"name": "r²SCAN+rVV10", "program": "dft", "known_error": "On molecular and organic crystals with hydrogen in our tests, none with a Hubbard U, it put 14 formation energies 0.1 eV per atom below their measured enthalpies, and made volumes 5% too small, on average. Its competing phases and elements may have used any of our builds. Put on one zero, their energies agreed within 0.13 meV per atom in nine of ten, but about one magnetic run in fifty ended in another state."}, "notes": ["The hull is built from a list of measured and predicted phases of these elements, in the same method. Most of those were relaxed by a learned potential and then loosely by DFT, which in a few left the potential's cell as it was.", "The formation energy leaves out zero-point energy, which matters with so much hydrogen, and in our tests those of compounds rich in N–H bonds lay 0.06 to 0.19 eV per atom below their measured enthalpies.", "The cohesive energy is relative to free atoms, and not to free molecules.", "An organic compound can lie far above the hull and still keep, since its bonds change only over high barriers.", "A label such as C1 counts that element's sites, in the structure's order.", "The formation energy is relative to graphite, H₂ molecules, O₂ molecules, N₂ molecules and Cl₂ molecules.", "Our list of phases has no other structure of this formula, so none was compared.", "In a crystal of molecules, the gap in r²SCAN+rVV10 was typically 35 to 45% narrower than by G₀W₀ in our tests."], "values": {"formation_energy_eV_per_atom": -0.269, "energy_above_hull_meV_per_atom": 252, "cohesive_energy_eV_per_atom": 4.11, "band_gap_eV": 2.42, "gap_is_direct": false, "least_direct_gap_eV": 2.48, "density_g_per_cm3": 1.74, "volume_Å3_per_atom": 9.65, "magnetic_order": "none", "dimensions_of_bonding": 0, "is_polar": false, "nearest_neighbours_Å": {"H–O": 0.98, "H–N": 1.02, "C–H": 1.08, "N–N": 1.25, "C–N": 1.29, "H–Cl": 2.15}, "neighbours": {"C1": "3 N (1 at 1.31, 1 at 1.33 and 1 at 1.37 Å)", "C2": "1 H at 1.08 Å and 2 N at 1.29 and 1.39 Å (N–C–N 110°)", "H1 and H4": "1 O at 0.98 Å, facing 1 Cl at 2.18 to 2.19 Å (O–H···Cl 163 to 164°)", "H2": "1 N at 1.05 Å, facing 1 O at 1.70 Å (N–H···O 166°)", "H3 and H5": "1 N at 1.02 to 1.03 Å, facing 1 Cl at 2.15 to 2.20 Å (N–H···Cl 166 to 172°)", "H6": "1 C at 1.08 Å", "O": "2 H at 0.98 Å (105° apart)", "N1": "2 N at 1.25 and 1.35 Å (111° apart)", "N2": "1 N at 1.35 Å and 2 C at 1.37 and 1.39 Å", "N3": "2 H at 1.02 and 1.03 Å (119° apart) and 1 C at 1.31 Å", "N4": "1 H at 1.05 Å, 1 C at 1.33 Å and 1 N at 1.38 Å (C–N–N 112°)", "N5": "1 C at 1.29 Å and 1 N at 1.38 Å (C–N–N 106°)", "Cl": "4 H at 2.15 to 2.20 Å"}, "lowest_mixture_of_other_formulas": [{"formula": "NH4Cl", "space_group": "P-43m", "share_of_atoms": 0.4, "formation_energy_eV_per_atom": -0.706, "structure_is_from": "the Materials Project"}, {"formula": "N2", "space_group": "P4_2/mnm", "share_of_atoms": 0.233, "formation_energy_eV_per_atom": -0.047, "structure_is_from": "the Materials Project"}, {"formula": "NH4HCO3", "space_group": "Pccn", "share_of_atoms": 0.167, "formation_energy_eV_per_atom": -0.965, "structure_is_from": "the Materials Project"}, {"formula": "C", "share_of_atoms": 0.108}, {"formula": "NH4CH2O2N", "space_group": "Ibam", "share_of_atoms": 0.092, "formation_energy_eV_per_atom": -0.731, "structure_is_from": "the Materials Project"}], "energy_above_that_mixture_meV_per_atom": 252}, "measured": ["Measured at 93 K: a = 5.186 Å, b = 7.387 Å, c = 8.416 Å, α = 109.63°, β = 96.52° and γ = 94.31° (Liu et al., J. Mater. Chem. A, 2014; COD 7235777). The relaxed volume is 3.3% smaller. In the measured cell, the relaxed fractional coordinates put every atom but H within 0.06 Å of its measured place, and every H within 0.21 Å. A measured place of H is often rough, above all where it was found with X-rays, which hardly see H and put it too near the atom that it is bonded to.", "Measured: volume 9.98 Å³/atom (93 K, diffraction)."], "structure": {"cell": {"a": 5.118, "b": 7.293, "c": 8.325, "alpha": 108.86, "beta": 97.51, "gamma": 93.68}, "sites": [["C", "2i", 0.0184, 0.3233, 0.1395], ["C", "2i", 0.3216, 0.5633, 0.3098], ["H", "2i", 0.0332, 0.9114, 0.3181], ["H", "2i", 0.2016, 0.3057, 0.9209], ["H", "2i", 0.2403, 0.8885, 0.0434], ["H", "2i", 0.2702, 0.1018, 0.6801], ["H", "2i", 0.3107, 0.8252, 0.8316], ["H", "2i", 0.4225, 0.677, 0.4249], ["O", "2i", 0.1252, 0.1818, 0.707], ["N", "2i", 0.0511, 0.5596, 0.5714], ["N", "2i", 0.0923, 0.448, 0.3051], ["N", "2i", 0.1877, 0.8092, 0.915], ["N", "2i", 0.2004, 0.3685, 0.0532], ["N", "2i", 0.3874, 0.5173, 0.1585], ["Cl", "2i", 0.3981, 0.0706, 0.3018]], "relaxed_in": "r²SCAN+rVV10", "before_relaxation": {"source": "a measured one from the Crystallography Open Database", "space_group": "P-1", "cell": {"a": 5.186, "b": 7.387, "c": 8.416, "alpha": 109.63, "beta": 96.52, "gamma": 94.31}, "sites": [["C", "2i", 0.0206, 0.3269, 0.1401], ["C", "2i", 0.321, 0.566, 0.3107], ["H", "2i", 0.009, 0.906, 0.321], ["H", "2i", 0.207, 0.319, 0.946], ["H", "2i", 0.223, 0.868, 0.021], ["H", "2i", 0.251, 0.108, 0.681], ["H", "2i", 0.284, 0.818, 0.845], ["H", "2i", 0.4129, 0.6636, 0.4105], ["O", "2i", 0.1263, 0.1754, 0.7091], ["N", "2i", 0.0528, 0.5585, 0.571], ["N", "2i", 0.0922, 0.4506, 0.3046], ["N", "2i", 0.1845, 0.8049, 0.9155], ["N", "2i", 0.2018, 0.3715, 0.0546], ["N", "2i", 0.3899, 0.5206, 0.1608], ["Cl", "2i", 0.3975, 0.0763, 0.2992]]}}, "notes_on_the_results": {"notes": ["DFT reaches this structure both by itself and after a learned potential has taken the relaxation's first steps. No distortion of lower symmetry was looked for, except any that an order of spins or orbitals brings, so the crystal may be unstable against one.", "The strongest bonds, judged by their lengths, form separate C₄H₈N₁₀ and H₂O groups and single Cl atoms, and the shortest contact between those is H–O at 1.70 Å. Between atoms other than H it is O–N at 2.72 Å.", "No moments survive from a start with parallel spins.", "The band gap is indirect, from a point near k = (0.04, 0.26, −0.1) to the zone-boundary point k = (0, 0.5, −0.5). The least direct gap lies at a point near k = (0.05, 0.3, −0.18). Here k is in the reciprocal axes of the conventional cell."]}, "run_times": {"relaxation_and_ground_state": ["The learned potential PET-MAD, first guess at the structure, which DFT may not use (30 atoms): 23 s on 4 vCPUs (AMD EPYC).", "r²SCAN+rVV10 single point, 2 runs (30 atoms, spin-polarised): 9 s (36 k-points) and 9 s (45 k-points) on 16 vCPUs (AMD EPYC).", "r²SCAN+rVV10 relaxation, 4 runs (30 atoms): from 12 s (24 k-points, 6 steps) to 18 s (24 k-points, 12 steps) on 16 vCPUs (AMD EPYC), summing to 60 s.", "r²SCAN+rVV10 single point with band energies, 2 runs (30 atoms, 45 k-points): 8 s (bands at 45 k-points) and 12 s (bands at 149 k-points) on 16 vCPUs (AMD EPYC).", "Together these used 28 vCPU-minutes."]}}